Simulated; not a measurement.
{"formula": "Sn2Nb2O7", "space_group": "Fd-3m", "property": "band gap under pressure", "method": {"name": "r²SCAN, from cells of slightly less and more volume with the shape and atoms relaxed, at 0 K", "program": "dft", "known_error": "In our tests of r²SCAN on nine mostly stiff crystals without moments, the gap's dE/d ln V was on average 1.0 eV from the measured one and its dE/dP 7 meV per GPa, though a soft crystal's error per GPa can be many times that."}, "notes": ["The slopes leave out spin–orbit coupling, which can change them."], "values": {"gap_slope_with_pressure_meV_per_GPa": -18.4, "gap_slope_with_log_volume_eV": 2.8, "least_direct_gap_slope_with_log_volume_eV": 2.52, "hydrostatic_bulk_modulus_GPa": 153}, "structure": {"origin_choice": 2, "cell": {"a": 10.618}, "sites": [["Sn", "16c", 0, 0, 0], ["Nb", "16d", 0.5, 0.5, 0.5], ["O", "8a", 0.125, 0.125, 0.125], ["O", "48f", 0.4363, 0.125, 0.125]], "relaxed_in": "r²SCAN", "starting_structure": "a calculated one from the Materials Project"}, "ground_state": {"method": "r²SCAN", "program": "dft", "energy_above_hull_meV_per_atom": 144, "band_gap_eV": 1.03, "band_gap_with_spin_orbit_eV": 1.02, "magnetic_order": "none"}, "notes_on_the_results": {"notes": ["With 2% less and more volume (steps of 0.02 in ln V), and the shape and atoms relaxed, the pressure changes by +3.14 and −2.96 GPa, which is a bulk modulus of 153 GPa.", "The r²SCAN gap changes by −58 meV when squeezed and by +54 meV when stretched, so dE/d ln V is 2.80 eV and dE/dP is −18.4 meV per GPa.", "The least direct gap changes by −54 meV when squeezed and by +47 meV when stretched, so its dE/d ln V is 2.52 eV and its dE/dP is −16.5 meV per GPa.", "The remaining notes are on the crystal's structure and ground state.", "At its size, the gap in r²SCAN is typically 20 to 40% too narrow, by our tests, and can be under half the real one."]}, "run_times": {"this_property": ["r²SCAN relaxation in a fixed cell, 3 runs (22 atoms, 5×5×5 k-mesh): from 5 s (1 step) to 10 s (3 steps) on 16 vCPUs (AMD EPYC), summing to 25 s.", "r²SCAN single point with band energies, 3 runs (22 atoms, 3×3×3 k-mesh, bands at 9 k-points): 7 to 8 s each on 4 vCPUs (AMD EPYC), summing to 22 s.", "Together these used 8.1 vCPU-minutes."]}}